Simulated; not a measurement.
{"series": "A vacancy at the Lomer edge dislocation in diamond-cubic elements", "what_changes": "the host", "about": "These values are gathered from the members' own records, and the series may have further members that aren't given here. A pair of members is compared in the methods that have both. The methods disagree on it if two put it in opposite orders, each by more than any stated margin, and it's otherwise too close to tell if one is within that margin. Signs are counted likewise. A percentage is null where the mean size is within the margin. Agreement between methods doesn't show that they're right.", "quantities": [{"quantity": "the binding energy at the best place found, with the Fermi level at mid-gap unless a note says otherwise, in eV (positive for attraction)", "methods_and_checks": ["Plane-wave PAW DFT, on periodic arrays of dislocations 1 to 4 nm apart. r²SCAN relaxed the structures, and the other methods are single points. This kind of calculation missed its small check against measurements. In Si, r²SCAN binds neutral O 44% and neutral B 90% more strongly than measured, and neutral Au 53% more weakly, though measurements average over sites. A weaker check of sites, mostly against images of nitride alloys, passed with 9 of 10: in eight cases in GaN, AlN and diamond (four from one experiment) r²SCAN puts the solute on the observed side of the core, as its size alone would, and in GaN it picks the dislocation that gathers more Al, but not the one that gathers more Mg. Binding energies in other hosts, and the charge levels, are unchecked."], "members": [{"member": "diamond", "note": "Its charge is −1 at the core and −1 in the perfect crystal. Its record lists doubts.", "r²SCAN": 2.34, "HSE06": 2.48, "dielectric-dependent r²SCAN hybrid": 2.47}, {"member": "Si", "note": "Its record lists doubts.", "r²SCAN": 2.09, "HSE06": 2.23, "dielectric-dependent r²SCAN hybrid": 2.15}, {"member": "Ge", "note": "Its Fermi level is 12% of the way up the gap. In r²SCAN the clean cell would itself take up charge at that Fermi level, so the neutral line isn't the true reference there. Its record lists other doubts.", "r²SCAN": 1.33, "HSE06": 1.49, "dielectric-dependent r²SCAN hybrid": 1.38}], "agreement": {"margin": 0.03, "all methods": {"on_each_member's_sign": {"agree": 3, "disagree": 0}, "on_each_pair's_order": {"agree": 3, "disagree": 0}}, "HSE06 against r²SCAN": {"on_each_member's_sign": {"agree": 3, "disagree": 0}, "on_each_pair's_order": {"agree": 3, "disagree": 0}, "mean_difference": 0.147, "mean_absolute_difference_as_percent_of_the_mean_size": 7.6, "mean_absolute_difference_in_changes_between_members_as_percent_of_their_mean_size": 2.0}, "dielectric-dependent r²SCAN hybrid against r²SCAN": {"on_each_member's_sign": {"agree": 3, "disagree": 0}, "on_each_pair's_order": {"agree": 3, "disagree": 0}, "mean_difference": 0.08, "mean_absolute_difference_as_percent_of_the_mean_size": 4.2, "mean_absolute_difference_in_changes_between_members_as_percent_of_their_mean_size": 7.9}}}]}